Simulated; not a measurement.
{"formula": "NaPd3Si2", "space_group": "Imm2", "property": "relaxed structure and formation energy", "method": {"name": "r²SCAN", "program": "dft", "known_error": "On alloys and other crystals with few anions or none in our tests, it missed measured formation enthalpies by 0.05 eV per atom and volumes by 1.5% on average. Its competing phases and elements may have used one too. Put on one zero, their energies agreed within 0.13 meV per atom in nine of ten, but about one magnetic run in fifty ended in another state."}, "notes": ["A learned potential took the relaxation's first steps, and DFT finished it. No distortion of lower symmetry was looked for, except any that an order of spins or orbitals brings, so the crystal may be unstable against one.", "The hull is built from a list of measured and predicted phases of these elements, in the same method. Most of those were relaxed by a learned potential and then loosely by DFT, which in a few left the potential's cell as it was.", "In our tests the cohesive energies of 22 transition metals missed by 0.4 eV per atom on average, and a compound carries its elements' errors in proportion.", "The states at the Fermi level are averaged over about 0.1 eV.", "A label such as Na1 counts that element's sites, in the structure's order."], "caution": "Some of these results are doubtful; see the notes after them.", "structure": {"cell": {"a": 7.06, "b": 9.747, "c": 5.695}, "sites": [["Na", "2a", 0, 0, 0], ["Na", "2b", 0, 0.5, 0.4355], ["Pd", "4c", 0.2159, 0, 0.4843], ["Pd", "8e", 0.2008, 0.2494, 0.2281], ["Si", "4d", 0, 0.1906, 0.5551], ["Si", "4d", 0, 0.3453, 0.9216]], "relaxed_in": "r²SCAN", "before_relaxation": {"source": "a calculated one from the Materials Project", "space_group": "Imm2", "cell": {"a": 7.054, "b": 9.767, "c": 5.709}, "sites": [["Na", "2a", 0, 0, 0], ["Na", "2b", 0, 0.5, 0.4364], ["Pd", "4c", 0.2171, 0, 0.4834], ["Pd", "8e", 0.2007, 0.2494, 0.2276], ["Si", "4d", 0, 0.1901, 0.5545], ["Si", "4d", 0, 0.3439, 0.9206]]}}, "values": {"formation_energy_eV_per_atom": -0.634, "energy_above_hull_meV_per_atom": 0, "cohesive_energy_eV_per_atom": 4.42, "band_gap_eV": 0.0, "states_at_fermi_level_per_eV_per_atom": 0.2, "unenhanced_sommerfeld_coefficient_mJ_per_K2_per_mol_of_atoms": 0.48, "density_g_per_cm3": 6.75, "volume_Å3_per_atom": 16.33, "magnetic_order": "none", "dimensions_of_bonding": 3, "is_polar": true, "nearest_neighbours_Å": {"Pd–Si": 2.4, "Na–Pd": 3.06}, "neighbours": {"Na1": "12 Pd at 3.10 to 3.58 Å, 4 Si (2 at 3.14 and 2 at 3.39 Å) and 2 Na at 3.55 Å [2 more Si at 3.67 Å]", "Na2": "12 Pd at 3.06 to 3.71 Å, 6 Si (2 at 3.09, 2 at 3.15 and 2 at 3.29 Å) and 2 Na at 3.55 Å", "Pd1": "4 Si (2 at 2.44 and 2 at 2.53 Å), 5 Pd (2 at 2.84, 2 at 2.87 and 1 at 3.05 Å) and 4 Na (3 at 3.15 to 3.31 and 1 at 3.71 Å)", "Pd2": "4 Si at 2.40 to 2.56 Å, 5 Pd (2 at 2.84, 1 at 2.87 and 2 at 2.93 Å) and 4 Na (2 at 3.06 to 3.10 and 2 at 3.58 to 3.63 Å)", "Si1": "6 Pd (2 at 2.40, 2 at 2.41 and 2 at 2.44 Å), 1 Si at 2.57 Å and 2 Na at 3.09 and 3.14 Å [1 more Na at 3.67 Å]", "Si2": "6 Pd (2 at 2.44, 2 at 2.53 and 2 at 2.56 Å), 1 Si at 2.57 Å and 3 Na (1 at 3.15, 1 at 3.29 and 1 at 3.39 Å) [1 more Si at 3.02 Å]"}, "lowest_mixture_of_other_formulas": [{"formula": "Na3Pd10Si5", "space_group": "R32", "share_of_atoms": 0.5, "formation_energy_eV_per_atom": -0.606, "structure_is_by_analogy": true}, {"formula": "NaPd2Si2", "space_group": "I4/mmm", "share_of_atoms": 0.347, "formation_energy_eV_per_atom": -0.491, "structure_is_from": "Alexandria"}, {"formula": "NaPd6Si4", "space_group": "P-6m2", "share_of_atoms": 0.153, "formation_energy_eV_per_atom": -0.603, "structure_is_from": "Alexandria"}], "energy_above_that_mixture_meV_per_atom": -69}, "measured": ["Measured: density 6.68 g/cm³ (orthorhombic, directly measured, not X-ray density)."], "notes_on_the_results": {"notes": ["The formation energy is relative to bcc Na, fcc Pd (ferromagnetic in r²SCAN, unlike the real metal; the moments lower it by about 10 meV per atom) and diamond Si.", "Another structure of this formula, one built by analogy with a form of NaPd₃Ge₂, in space group Imma, lies 4 meV per atom above the crystal, which counts as a tie, and has nearly the same volume.", "The relaxed crystal is itself among the listed phases, one from the Materials Project, and the Materials Project or the COD lists a sample in its space group.", "No lower state came from starting with parallel spins.", "Its electrons could fill whole bands, but these overlap the next by at least 0.88 eV."]}, "run_times": {"relaxation_and_ground_state": ["r²SCAN single point, 4 runs (12 atoms): from 15 s (160 k-points, light settings) to 31 s (160 k-points, spin-polarised, light settings) on 4 vCPUs (AMD EPYC), summing to 93 s.", "r²SCAN single point (12 atoms, 576 k-points): 17 s on 16 vCPUs (AMD EPYC).", "r²SCAN relaxation, 2 runs (12 atoms): 15 s (192 k-points, 5 steps) and 21 s (576 k-points, 4 steps) on 16 vCPUs (AMD EPYC).", "r²SCAN single point with band energies (12 atoms, 240 k-points, bands at 188 k-points): 20 s on 16 vCPUs (AMD EPYC).", "Together these used 26 vCPU-minutes."]}}